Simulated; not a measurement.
{"series": "Ions by the loss of SMe from Sn(SMe)X3, in the gas", "what_changes": "the ligand X", "about": "These values are gathered from the members' own records, and the series may have further members that aren't given here. A pair of members is compared in the methods that have both. The methods disagree on it if two put it in opposite orders, each by more than any stated margin, and it's otherwise too close to tell if one is within that margin. Signs are counted likewise. A percentage is null where the mean size is within the margin. Agreement between methods doesn't show that they're right.", "quantities": [{"quantity": "the threshold at 0 K of dissociative attachment, with the electron on what is lost, in eV", "methods_and_checks": ["A threshold is the least energy that an electron has to bring for the parts at rest, with no barrier or resonance calculated, and a negative one means that the step gives out energy. Single points in PySCF, in a triple-zeta basis with diffuse functions (quadruple zeta for CCSD(T)), on ωB97X-D3(BJ) structures, with a shared spin–orbit shift and, unless the value is vertical, zero-point energy. A member may never have been made. Each ion has the lowest form that any start reached. Other isomers weren't searched for, and may lie lower. Thresholds of attachment aren't checked against measurements."], "members": [{"member": "e⁻ + SnH3(SMe) → SnH3 + SMe⁻ (X = H)", "ωB97M-V": 1.09, "PBE0-D3(BJ)": 1.15, "r²SCAN-D4": 1.06, "B2GP-PLYP-D3(BJ)": 1.18, "CCSD(T)": 1.11}, {"member": "e⁻ + SnMe3(SMe) → SnMe3 + SMe⁻ (X = Me)", "ωB97M-V": 1.28, "PBE0-D3(BJ)": 1.34, "r²SCAN-D4": 1.23, "B2GP-PLYP-D3(BJ)": 1.37, "CCSD(T)": 1.33}, {"member": "e⁻ + SnCl3(SMe) → SnCl3 + SMe⁻ (X = Cl)", "ωB97M-V": 0.94, "PBE0-D3(BJ)": 0.97, "r²SCAN-D4": 0.87, "B2GP-PLYP-D3(BJ)": 1.02, "CCSD(T)": 1.01}], "agreement": {"margin": 0.05, "all methods": {"on_each_member's_sign": {"agree": 3, "disagree": 0}, "on_each_pair's_order": {"agree": 3, "disagree": 0}}, "PBE0-D3(BJ) against ωB97M-V": {"on_each_member's_sign": {"agree": 3, "disagree": 0}, "on_each_pair's_order": {"agree": 3, "disagree": 0}, "mean_difference": 0.05, "mean_absolute_difference_as_percent_of_the_mean_size": 4.5, "mean_absolute_difference_in_changes_between_members_as_percent_of_their_mean_size": 8.8}, "r²SCAN-D4 against ωB97M-V": {"on_each_member's_sign": {"agree": 3, "disagree": 0}, "on_each_pair's_order": {"agree": 3, "disagree": 0}, "mean_difference": -0.05, "mean_absolute_difference_as_percent_of_the_mean_size": 4.5, "mean_absolute_difference_in_changes_between_members_as_percent_of_their_mean_size": 11.8}, "B2GP-PLYP-D3(BJ) against ωB97M-V": {"on_each_member's_sign": {"agree": 3, "disagree": 0}, "on_each_pair's_order": {"agree": 3, "disagree": 0}, "mean_difference": 0.0867, "mean_absolute_difference_as_percent_of_the_mean_size": 7.9, "mean_absolute_difference_in_changes_between_members_as_percent_of_their_mean_size": 2.9}, "CCSD(T) against ωB97M-V": {"on_each_member's_sign": {"agree": 3, "disagree": 0}, "on_each_pair's_order": {"agree": 3, "disagree": 0}, "mean_difference": 0.0467, "mean_absolute_difference_as_percent_of_the_mean_size": 4.2, "mean_absolute_difference_in_changes_between_members_as_percent_of_their_mean_size": 14.7}}}, {"quantity": "the threshold at 0 K of dissociative ionisation, in eV", "methods_and_checks": ["A threshold is the least energy that an electron has to bring for the parts at rest, with no barrier or resonance calculated, and a negative one means that the step gives out energy. Single points in PySCF, in a triple-zeta basis with diffuse functions (quadruple zeta for CCSD(T)), on ωB97X-D3(BJ) structures, with a shared spin–orbit shift and, unless the value is vertical, zero-point energy. A member may never have been made. Each ion has the lowest form that any start reached. Other isomers weren't searched for, and may lie lower. The check that follows covers only the members that are marked as within it. On 16 measured thresholds of dissociative ionisation (of halomethanes, three hydrides and three carbonyls), ωB97M-V is off by a mean of 0.25 eV (2.1%), which passes the limit of 3% that was set beforehand, as do its trends."], "members": [{"member": "e⁻ + SnH3(SMe) → SnH3⁺ + SMe + 2 e⁻ (X = H)", "ωB97M-V": 10.45, "PBE0-D3(BJ)": 10.48, "r²SCAN-D4": 10.51, "B2GP-PLYP-D3(BJ)": 10.47, "CCSD(T)": 10.54}, {"member": "e⁻ + SnMe3(SMe) → SnMe3⁺ + SMe + 2 e⁻ (X = Me)", "ωB97M-V": 9.38, "PBE0-D3(BJ)": 9.32, "r²SCAN-D4": 9.33, "B2GP-PLYP-D3(BJ)": 9.39, "CCSD(T)": 9.49}, {"member": "e⁻ + SnCl3(SMe) → SnCl3⁺ + SMe + 2 e⁻ (X = Cl)", "ωB97M-V": 11.41, "PBE0-D3(BJ)": 11.36, "r²SCAN-D4": 11.35, "B2GP-PLYP-D3(BJ)": 11.43, "CCSD(T)": 11.46}], "agreement": {"margin": 0.05, "all methods": {"on_each_member's_sign": {"agree": 3, "disagree": 0}, "on_each_pair's_order": {"agree": 3, "disagree": 0}}, "PBE0-D3(BJ) against ωB97M-V": {"on_each_member's_sign": {"agree": 3, "disagree": 0}, "on_each_pair's_order": {"agree": 3, "disagree": 0}, "mean_difference": -0.0267, "mean_absolute_difference_as_percent_of_the_mean_size": 0.4, "mean_absolute_difference_in_changes_between_members_as_percent_of_their_mean_size": 4.4}, "r²SCAN-D4 against ωB97M-V": {"on_each_member's_sign": {"agree": 3, "disagree": 0}, "on_each_pair's_order": {"agree": 3, "disagree": 0}, "mean_difference": -0.0167, "mean_absolute_difference_as_percent_of_the_mean_size": 0.5, "mean_absolute_difference_in_changes_between_members_as_percent_of_their_mean_size": 5.9}, "B2GP-PLYP-D3(BJ) against ωB97M-V": {"on_each_member's_sign": {"agree": 3, "disagree": 0}, "on_each_pair's_order": {"agree": 3, "disagree": 0}, "mean_difference": 0.0167, "mean_absolute_difference_as_percent_of_the_mean_size": 0.2, "mean_absolute_difference_in_changes_between_members_as_percent_of_their_mean_size": 0.5}, "CCSD(T) against ωB97M-V": {"on_each_member's_sign": {"agree": 3, "disagree": 0}, "on_each_pair's_order": {"agree": 3, "disagree": 0}, "mean_difference": 0.0833, "mean_absolute_difference_as_percent_of_the_mean_size": 0.8, "mean_absolute_difference_in_changes_between_members_as_percent_of_their_mean_size": 3.0}}}, {"quantity": "the threshold at 0 K of dissociative attachment, with the electron on what remains, in eV", "methods_and_checks": ["A threshold is the least energy that an electron has to bring for the parts at rest, with no barrier or resonance calculated, and a negative one means that the step gives out energy. Single points in PySCF, in a triple-zeta basis with diffuse functions (quadruple zeta for CCSD(T)), on ωB97X-D3(BJ) structures, with a shared spin–orbit shift and, unless the value is vertical, zero-point energy. A member may never have been made. Each ion has the lowest form that any start reached. Other isomers weren't searched for, and may lie lower. Thresholds of attachment aren't checked against measurements."], "members": [{"member": "e⁻ + SnH3(SMe) → SnH3⁻ + SMe (X = H)", "ωB97M-V": 1.02, "PBE0-D3(BJ)": 1.02, "r²SCAN-D4": 0.92, "B2GP-PLYP-D3(BJ)": 1.09, "CCSD(T)": 1.03}, {"member": "e⁻ + SnMe3(SMe) → SnMe3⁻ + SMe (X = Me)", "ωB97M-V": 1.52, "PBE0-D3(BJ)": 1.56, "r²SCAN-D4": 1.42, "B2GP-PLYP-D3(BJ)": 1.53, "CCSD(T)": 1.5}, {"member": "e⁻ + SnCl3(SMe) → SnCl3⁻ + SMe (X = Cl)", "ωB97M-V": -1.35, "PBE0-D3(BJ)": -1.32, "r²SCAN-D4": -1.4, "B2GP-PLYP-D3(BJ)": -1.38, "CCSD(T)": -1.32}], "agreement": {"margin": 0.05, "all methods": {"on_each_member's_sign": {"agree": 3, "disagree": 0}, "on_each_pair's_order": {"agree": 3, "disagree": 0}}, "PBE0-D3(BJ) against ωB97M-V": {"on_each_member's_sign": {"agree": 3, "disagree": 0}, "on_each_pair's_order": {"agree": 3, "disagree": 0}, "mean_difference": 0.0233, "mean_absolute_difference_as_percent_of_the_mean_size": 1.8, "mean_absolute_difference_in_changes_between_members_as_percent_of_their_mean_size": 1.4}, "r²SCAN-D4 against ωB97M-V": {"on_each_member's_sign": {"agree": 3, "disagree": 0}, "on_each_pair's_order": {"agree": 3, "disagree": 0}, "mean_difference": -0.0833, "mean_absolute_difference_as_percent_of_the_mean_size": 6.4, "mean_absolute_difference_in_changes_between_members_as_percent_of_their_mean_size": 1.7}, "B2GP-PLYP-D3(BJ) against ωB97M-V": {"on_each_member's_sign": {"agree": 3, "disagree": 0}, "on_each_pair's_order": {"agree": 3, "disagree": 0}, "mean_difference": 0.0167, "mean_absolute_difference_as_percent_of_the_mean_size": 2.8, "mean_absolute_difference_in_changes_between_members_as_percent_of_their_mean_size": 3.5}, "CCSD(T) against ωB97M-V": {"on_each_member's_sign": {"agree": 3, "disagree": 0}, "on_each_pair's_order": {"agree": 3, "disagree": 0}, "mean_difference": 0.00667, "mean_absolute_difference_as_percent_of_the_mean_size": 1.5, "mean_absolute_difference_in_changes_between_members_as_percent_of_their_mean_size": 1.7}}}]}